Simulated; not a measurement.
{"formula": "CuSCN", "space_group": "P6_3mc", "property": "point defect", "of": {"defect": "P on S's site"}, "method": {"name": "r²SCAN supercell at one k-point, searched from several starting structures in PBEsol, corrected for its size, and set against HSE06's band edges", "program": "VASP 6.6.1, with our DFT code for the band edges and the permittivity, and pydefect 0.10.1 for the correction", "known_error": "Twenty-four acceptors' levels were 0.26 eV from measured ones on average, and mostly too deep; formation energies were 0.5 eV off for Schottky and Frenkel pairs, nearly all in halides, and a like calculation of neutral oxygen vacancies was 0.8 eV off."}, "notes": ["Charges from +3 to −1 were calculated, in a supercell of 56 atoms whose images lie 10.0 Å apart. There, at one mean-value k-point, away from Γ, VASP relaxed 14 defect structures with PBEsol, and then, with r²SCAN, the best at each charge that the defect held. A relaxation stops, often at its first step in the second functional, once it is predicted to gain under 4 meV more in the first or 8 meV in the second, and that gain is counted. One that runs out of steps may have up to 50 meV left. The size correction (after Kumagai and Oba) uses a static permittivity of 4.8 to 6.4 by axis.", "The remaining notes are on the crystal's structure and ground state.", "r²SCAN puts Cu's and Ag's filled d levels too high, so such a compound's gap is typically 0.6 to 1.1 eV too narrow, and can close."], "caution": "Some of these results are doubtful; see the notes after them.", "values": {"host_band_gap_eV": 3.2, "stable_charges": [0, -1], "transition_levels": [{"charges": "0/-1", "above_valence_band_eV": 1.19, "below_conduction_band_eV": 2.01}], "formation_energy_with_fermi_level_at_valence_band_top_eV": {"0": 1.46, "-1": 2.65}, "formation_energy_with_fermi_level_in_mid_gap_eV": 1.05, "growth_for_these_energies": {"chemical_potentials_from_elements_at_0_K_eV": {"P": -1.12, "S": -0.42}, "in_equilibrium_with": ["the phases into which the crystal would decompose, in its place", "solid CuS from our own calculations", "solid Cu₃S₂ (structure by analogy)", "solid P₃N₅ from the Materials Project"]}, "unpaired_electrons": {"0": 1, "-1": 0}, "capture_of_a_carrier": {"charge_before": 0, "captures": "electron", "zero_phonon_line_eV": 2.01, "relaxation_energy_eV": 0.12, "mean_phonon_energy_meV": null, "huang_rhys_factor": null, "classical_barrier_to_nonradiative_capture_eV": null, "emission_peak_if_radiative_eV": 1.89, "emission_width_at_300_K_eV": 0.18}}, "structure": {"cell": {"a": 3.789, "c": 10.915}, "sites": [["Cu", "2b", "1/3", "2/3", 0], ["C", "2b", "1/3", "2/3", 0.2793], ["N", "2b", "1/3", "2/3", 0.1726], ["S", "2b", "1/3", "2/3", 0.4315]], "relaxed_in": "r²SCAN", "starting_structure": "a calculated one from the Materials Project"}, "ground_state": {"method": "r²SCAN", "program": "our DFT code", "energy_above_hull_meV_per_atom": 286, "magnetic_order": "none"}, "notes_on_the_results": {"notes": ["Aligned by the mean electrostatic potential, HSE06's valence-band top lies 0.64 eV below r²SCAN's, and its conduction-band bottom 0.36 eV above r²SCAN's, whose gap is 2.20 eV with the supercell's settings. Unless it is said below, a deep level stays put while those edges move, so its depth changes by that edge's shift.", "At a charge of −1, it has 1 C at 1.72 Å and 3 Cu at 2.18 to 2.23 Å, where S had 1 C at 1.66 Å and 3 Cu at 2.31 Å. At a charge of 0, with one unpaired electron and 59% of the atoms' spin on three Cu, one P and one N, it has 1 C at 1.72 Å and 3 Cu at 2.20 to 2.24 Å, where S had 1 C at 1.66 Å and 3 Cu at 2.31 Å.", "By these energies the crystal can't form from N₂ at 1000 K and 1 bar (−1.03 eV for N), so, of the growths that its competing phases allow, the one that needs the least of that gas is taken, whether or not it is the best. These energies put the crystal 282 meV per atom above its competing phases of other formulas, so it is taken as level with them, which narrows the chemical potentials' range or fixes them.", "At a charge of 0 the defect can capture an electron from the conduction-band bottom, which frees 2.01 eV. The atoms then move, by 1.6 amu^½ Å in mass-weighted distance, and give 0.12 eV to phonons, so the emission peaks at 1.89 eV. Of that relaxation, 0.06 eV is the correction for the cell's size, mostly for the ions' polarisation beyond it. The motion and its forces are only those within the cell. They relax too little within the cell for the phonons' energy to be told from noise, but by a classical estimate the band is 0.18 eV wide at half its height at 300 K. As it came, that energy is 61 meV, for a Huang–Rhys factor of 1.9, which is only for information. The two states' parabolas cross 7.7 eV up, which is the classical barrier to capture without light. Any error in HSE06's gap passes into these energies. With so little relaxation the barrier can't be told from noise either. The electron is taken from its band's edge, though by this method it first traps itself in this crystal, by 0.42 eV, which would lower the zero-phonon line by as much. In our tests in GaN, this method's emission peaks were 0.15 to 0.9 eV too low.", "These further numbers aren't settled. At a charge of 0 the search for a trapped hole found one that is bound by 1.12 eV, but only 20% of it lies on its leading atom. The distortion that traps the hole costs 0.13 eV, so that its light would peak at 1.95 eV.", "These numbers aren't settled, and are only for information. With the Fermi level at the valence-band top, the formation energy came out at 2.00 eV at a charge of +1.", "With the Fermi level at the valence-band top, the formation energy is 3.76 eV at a charge of +2. By these runs that charge is never stable, and in a larger cell the defect may not keep it.", "With the Fermi level less than 0.55 eV below the conduction-band bottom its energy is below zero, so it would form until it had pushed the Fermi level back. No growth is in equilibrium with so unstable a crystal. Its own atoms' chemical potentials are on average 0.28 eV higher than those that are used, and one element's may be many times that, which would shift the formation energies, but not the levels.", "Only the nearest neighbours are listed, so longer bonds may be left out. HSE06 often makes so wide a gap too narrow, by a few tenths of an eV or, in the widest, by over 2 eV, so levels may lie further from one edge or both than is given, and one just inside the true gap may be missed. The edges' error also passes into the formation energies of charged states, and of those with a shallow or localised carrier."]}, "run_times": {"this_property": ["Our DFT code, r²SCAN single point (8 atoms, 108 k-points): 6 s on 4 vCPUs (Intel Xeon 6975P-C).", "Our DFT code, HSE06 single point with band energies (8 atoms, 108 k-points, bands at 2 k-points): 28 s on 16 vCPUs (AMD EPYC).", "Our DFT code, r²SCAN single point with band energies (8 atoms, 192 k-points, bands at 4 k-points): 6 s on 4 vCPUs (Intel Xeon 6975P-C).", "Our DFT code, r²SCAN DFPT Γ-point phonons, permittivity and Born charges with their ground state (8 atoms, 147 k-points, further k-points of its own for the field's response): 1.9 min on 4 vCPUs (Intel Xeon Platinum 8259CL).", "pydefect, finite-size charge corrections, 22 runs: 2 to 6 s each on 4 vCPUs (AMD EPYC), summing to 80 s.", "Its runs, timed or not, include those on the perfect crystal, and any on an element, but not those behind its hull of competing phases."]}}